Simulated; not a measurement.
{"formula": "PdSe2Br2", "space_group": "C2/m", "property": "band gap", "method": {"name": "HSE06, without phonons or spin–orbit coupling, but for the values that name the coupling", "program": "dft", "known_error": "In our tests on nine compounds of Pd, Pt or Ir without moments, none an oxide, fluoride or chloride, HSE06 missed the measured gap by 0.3 eV on average, either way."}, "notes": ["HSE06's band edges were sought on its k-mesh, at points where the ground state's bands lie at or near their edges, and where its own levels pointed to a narrower gap. So a place that symmetry doesn't fix is usually taken from those bands, and is only rough.", "The change that spin–orbit coupling makes to the gap is from HSE06 made self-consistent with it.", "Coordinates of k are in the reciprocal axes of the conventional cell."], "structure": {"cell": {"a": 14.094, "b": 3.803, "c": 4.635, "beta": 98.88}, "sites": [["Pd", "2a", 0, 0, 0], ["Se", "4i", 0.4412, 0, 0.2888], ["Br", "4i", 0.1668, 0, 0.2583]], "relaxed_in": "r²SCAN+rVV10", "starting_structure": "a guess, made by putting other elements into another crystal's structure, and relaxing or resizing it with learned potentials"}, "values": {"band_gap_eV": 0.37, "gap_type": "indirect", "valence_top_at": "zone-boundary point k = (1, 0, −0.5)", "conduction_bottom_at": "near k = (0, 0.47, 0)", "least_direct_gap_eV": 0.56, "least_direct_gap_at": "zone-boundary point k = (1, 0, −0.5)", "band_gap_with_spin_orbit_eV": 0.35, "least_direct_gap_with_spin_orbit_eV": 0.49}, "ground_state": {"method": "r²SCAN+rVV10", "program": "dft", "energy_above_hull_meV_per_atom": 0, "band_gap_eV": 0.12, "magnetic_order": "none"}, "run_times": {"this_property": ["HSE06 single point with band energies, 2 runs (5 atoms, 120 k-points): 14 s (bands at 5 k-points) and 16 s (bands at 4 k-points) on 16 vCPUs (AMD EPYC).", "HSE06 single point (5 atoms, 120 k-points): 15 s on 16 vCPUs (AMD EPYC).", "r²SCAN+SOC single point with band energies (5 atoms, 120 k-points, with a search for the band edges over many further k-points): 8 s on 16 vCPUs (AMD EPYC).", "HSE06+SOC single point with band energies, 2 runs (5 atoms, 120 k-points): 2.0 min (bands at 5 k-points) and 2.1 min (bands at 3 k-points) on 16 vCPUs (AMD EPYC).", "r²SCAN single point, 2 runs (5 atoms): 7 s (100 k-points) and 13 s (336 k-points) on 4 vCPUs (AMD EPYC).", "r²SCAN single point with band energies, 3 runs (5 atoms, 196 k-points): from 8 s (bands at 5 k-points) to 18 s (bands at 283 k-points) on 4 vCPUs (AMD EPYC), summing to 35 s.", "Together these used 84 vCPU-minutes."]}}